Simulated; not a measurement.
{"formula": "Sr3LaCd4", "space_group": "P4/mmm", "property": "Bader charges", "method": {"name": "r²SCAN, with Bader's analysis of the density", "program": "our DFT code", "known_error": "In our tests on over 100 crystals, our DFT code's and VASP's mean charges of an element differed by 0.01 e in the median, and by about 0.3 e at most, in perchlorates, where our DFT code's match a calculation with all the electrons."}, "notes": ["Sites are numbered by element in the order of the structure's list, and are given only where an element's atoms differ by 0.05 e or more.", "A Bader charge is not an oxidation state: in a salt it's usually smaller, and in an alloy it also counts how the atoms share the space.", "Our own script averages the atoms' charges, and gives any maximum of the density on a bond between two like atoms of a non-metal or metalloid to those atoms.", "Electrons between the atoms, as in an electride, count as an atom's unless the density has a maximum there."], "caution": "The crystal's structure or ground state is in some doubt; see the notes after the results.", "values": {"mean_charges_e": {"Sr": 1.26, "La": 1.18, "Cd": -1.24}, "charges_of_unlike_sites_e": {"Cd1": -1.26, "Cd2": -1.21}, "mean_basin_volumes_Å3": {"Sr": 22.6, "La": 27.6, "Cd": 40.7}}, "structure": {"cell": {"a": 4.007, "c": 16.068}, "sites": [["Sr", "1a", 0, 0, 0], ["Sr", "2g", 0, 0, 0.2528], ["La", "1b", 0, 0, 0.5], ["Cd", "2h", 0.5, 0.5, 0.1253], ["Cd", "2h", 0.5, 0.5, 0.3833]], "relaxed_in": "r²SCAN", "starting_structure": "a calculated one from the Alexandria database"}, "ground_state": {"method": "r²SCAN", "program": "our DFT code", "energy_above_hull_meV_per_atom": 2, "magnetic_order": "ferromagnetic", "kind_of_order_is_decided_in_this_method": false}, "notes_on_the_results": {"notes": ["The remaining notes are on the crystal's structure and ground state.", "The magnetic order is undecided, since a rougher run with opposed spins, which are slight within the atomic spheres, ended near or below parallel spins and wasn't followed up. DFT often gives a metal weak moments that the real one lacks, so this one's may not be real."]}, "run_times": {"this_property": ["Our DFT code, r²SCAN single point with Bader charges (8 atoms, 324 k-points, spin-polarised): 34 s on 4 vCPUs (AMD EPYC)."]}}